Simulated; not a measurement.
{"formula": "La5Ag", "space_group": "Cm", "property": "magnetic ground state among collinear orders", "method": {"name": "r²SCAN", "program": "dft", "known_error": "On metals with no moment on V to Ni or in an f shell in our tests, it told rightly whether a magnet has a net moment or is an antiferromagnet in 4 of 7, gave moments to 7 of 18 that have no magnetic order, and made weak magnets' moments several times too large. Its competing phases and elements may have used any of our builds. Put on one zero, their energies agreed within 0.13 meV per atom in nine of ten, but about one magnetic run in fifty ended in another state."}, "notes": ["The moments are spins alone, and a site's is that within a sphere whose radius is about 0.4 of its atom's shortest bond.", "A label such as La1 counts that element's sites, in the structure's order.", "The polarisation is averaged over about 0.1 eV.", "The crystal's structure is within 0.1 Å of space group C2/m.", "r²SCAN can give a metal moments that are too large, or that the real one lacks, and can choose the wrong order."], "caution": "Some of these results are doubtful; see the notes after them.", "structure": {"cell": {"a": 12.935, "b": 3.853, "c": 9.069, "beta": 111.83}, "sites": [["La", "2a", 0, 0, 0], ["La", "2a", 0.0297, 0, 0.4416], ["La", "2a", 0.3092, 0, 0.1655], ["La", "2a", 0.3408, 0, 0.6102], ["La", "2a", 0.6695, 0, 0.8032], ["Ag", "2a", 0.6712, 0, 0.3064]], "relaxed_in": "r²SCAN", "starting_structure": "a calculated one from the Alexandria database"}, "values": {"magnetic_order": "ferrimagnetic", "kind_of_order_is_decided_in_this_method": true, "net_moment_μB_per_formula_unit": 0.03, "magnetisation_T": 0.002, "site_moments_μB": {"La1": 0.11, "La2": 0.04, "La3": -0.04, "La4": -0.1}, "spin_polarisation_at_fermi_level_percent": 0, "list_of_orders": [{"order": "weak moments", "energy_meV_per_magnetic_atom": 0}, {"order": "no moments", "energy_meV_per_magnetic_atom": 50}]}, "ground_state": {"method": "r²SCAN", "program": "dft", "energy_above_hull_meV_per_atom": 23}, "notes_on_the_results": {"notes": ["By their coarse meshes of k-points, the list's energies can be several meV off.", "The crystal lies 23 meV per atom above another structure of this formula, one from Alexandria in space group P4/mmm.", "Spins are parallel out to 3.85 Å, and opposed in all of the La1–La4 pairs at 3.88 Å.", "This is the lowest state found from nine collinear starts. The list's distances and energies, per magnetic atom, are from rougher runs with fewer k-points, on the structure relaxed from parallel spins. With the two compared states relaxed and with the full k-points, the best other state whose large spins aren't parallel, which has no moments, lies 30 meV per magnetic atom higher. The atoms that count as magnetic here are 2/5 of the La."]}}